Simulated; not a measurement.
{"fragment": "CO", "formula": "CO", "face": "NiSi(111)", "about": "Part of a network of reactions for the thermal atomic layer deposition of NiSi on itself. The slab was cut from the crystal at rev-vdW-DF2's lattice (a = 5.156, b = 3.364, c = 5.600 Å), and is 8.2 Å thick, with its lowest 57% of atoms held and Ni and Si outermost. In rev-vdW-DF2 it had the lowest surface energy, by only 1 to 3%, of 39 endings of 9 low-index faces that aren't polar, each in its smallest cell, at chemical potentials midway between those of the film's equilibria with its two neighbouring solids. In rev-vdW-DF2's tests of this slab with Cl, CO and an adatom, a finer k-mesh than the energies' moved an energy of adsorption by up to 0.01 eV (0.8%), a wider cell (where the site was the same) by 0.009 eV (0.7%), and more held layers by 0.03 eV (2.3%), where the percentages are of those energies' mean size.", "method": "Plane-wave PAW DFT. rev-vdW-DF2 made the structures and vibrations, from starts that learned potentials proposed, and r²SCAN+rVV10, optB88-vdW and RPBE are single points on those structures. optB88-vdW is close kin to rev-vdW-DF2, so their agreement shows little, and RPBE has no dispersion, so it binds large fragments too weakly. A star marks what is adsorbed. Each fragment is alone in its cell on a clean face, where a film that grows is crowded and rough. Energies are electronic, with no zero-point energy unless they say so. The slab is Ni42Si48, with its lowest 51 atoms held, in a cell of 1.16 nm² by 25 Å, with a dipole correction. Its k-mesh is 2×2 shifted for structures and 3×3 shifted for energies, which are extrapolated from a Gaussian smearing of 0.2 eV. Each energy had a search for lower electronic states. rev-vdW-DF2's also tested for a magnet, and the other methods have spin only where it found one. Free molecules and solids were relaxed in rev-vdW-DF2 too, in cells and meshes of their own, and each method has one cutoff for them and the slab. Atoms count as bonded within 1.22 times the sum of their covalent radii plus 0.1 Å, and hollows of different stacking aren't told apart. Wavenumbers are with the slab held still, so by the reduced mass the stretch of a bond to one of its atoms is too low, by up to about half where that atom is much the lighter.", "search": "The learned potential PET-MAD relaxed 40 starts, which were made by docking it at random sites. It then tried 16 changes to the lowest. Another learned potential relaxed 48 more starts. DFT relaxed 5 of the proposed structures.", "known_errors": ["Against 9 binding energies of H, O and small molecules on Ru, Rh and Ir, derived from measurements, the mean absolute error was 0.33 eV (29% of the mean size) in rev-vdW-DF2, 0.49 (43%) in r²SCAN+rVV10, 0.33 (29%) in optB88-vdW and 0.29 (25%) in RPBE. In rev-vdW-DF2, all of them were too strong. RPBE's error is mostly that of NH₃ and two alkanes, which it binds too weakly or not at all. In rev-vdW-DF2, 7 differences between them of over 0.2 eV (0.61 on average) were 25% off, and 100% had the right sign. So rev-vdW-DF2 missed our pass mark (0.2 eV and 25%, with differences under 50% off and 85% right in sign). Trends between faces are barely tested. No measured case had a halogen, a precursor or a large ligand, or was on Mo or a compound.", "A random 75 early fragments were searched again, about three times as hard and from another seed. In rev-vdW-DF2 that found a state over 0.1 eV lower (3% of a mean formation energy) in 6 of them, by at most 0.8 eV. The larger ones among them had had about 50 to 65 starts on PET-MAD, where later ones have 112."], "adsorption_energy_eV": {"reaction": "CO(g) → CO*", "rev-vdW-DF2": -1.01, "r²SCAN+rVV10": -1.08, "optB88-vdW": -0.98, "RPBE": -0.68, "range": "0.40 eV, 43% of their mean size (0.10 eV without RPBE)", "signs": "agree"}, "formation_energy_eV": {"reaction": "CH4(g) + H2O(g) → CO* + 3 H2(g)", "rev-vdW-DF2": 1.74, "r²SCAN+rVV10": 2.0, "optB88-vdW": 1.65, "RPBE": 2.04, "range": "0.39 eV, 21% of their mean size (0.35 eV without RPBE)", "signs": "agree"}, "desorption": {"about": "Whole, by detailed balance with an ideal gas, assuming that every collision sticks with no barrier, on 15 sites a nm². It may react sooner. The adsorbate's atoms vibrate harmonically on a rigid slab, with imaginary modes and those under 50 cm⁻¹ raised to that, which understates the entropy of what is loosely bound.", "°C": [200, 300, 400], "rev-vdW-DF2_zero_point_change_on_adsorbing_eV": 0.06, "free_energy_of_adsorption_at_10_Pa_eV": {"rev-vdW-DF2": [0.15, 0.39, 0.62], "r²SCAN+rVV10": [0.09, 0.33, 0.56], "optB88-vdW": [0.19, 0.42, 0.65], "RPBE": [0.49, 0.72, 0.95]}, "log10_rate_constant_per_s": {"rev-vdW-DF2": [5.8, 7.6, 8.7], "r²SCAN+rVV10": [5.2, 7.0, 8.3], "optB88-vdW": [6.2, 7.8, 9.0], "RPBE": [9.4, 10.5, 11.2], "range": [4.2, 3.5, 2.9], "range_without_RPBE": [1.0, 0.8, 0.7]}}, "in_rev-vdW-DF2": {"bonded": "C to 2 Si", "bonds_to_the_slab_Å": {"C1–Si(s)": [2.04, 2.13]}, "own_bonds_Å": {"C1–O2": 1.18}, "bader_charge_e": -0.8, "bader_charges_e": {"C1": 0.27, "O2": -1.06}, "work_function_eV": {"clean": 4.92, "with_it": 5.16}, "largest_move_of_a_slab_atom_Å": 0.23, "wavenumbers_cm-1": "65 155 281 383 432 1775", "poses_and_their_eV_above_it_on_the_structures_mesh": [["C to 2 Si", 0.0], ["C to 1 Ni", 0.06], ["C to 1 Ni and 3 Si; O to 1 Si", 0.11], ["C to 1 Ni and 1 Si", 0.2], ["C to 2 Si", 0.25]], "structure_Å": "C1 0.00 0.00 1.32; O2 -0.17 0.23 2.47; Si(s) -1.39 -0.61 -0.17; Si(s) 1.55 0.13 0.01"}, "run_times": ["a search for a fragment's poses with the learned potential PET-MAD (92 atoms): 220 s on 16 vCPUs (AMD EPYC).", "relaxations with a learned potential, and not DFT (92 atoms): 13 s on one shared H100.", "rev-vdW-DF2 relaxation of a slab, 6 runs (90 to 92 atoms): 40 to 186 s each on 16 vCPUs (AMD EPYC).", "rev-vdW-DF2 single point on a slab, with a search for lower electronic states, 4 runs (90 to 92 atoms): 27 to 669 s each on 16 vCPUs (AMD EPYC, Intel Xeon).", "r²SCAN+rVV10 single point on a slab, with a search for lower electronic states, 2 runs (90 to 92 atoms): 126 to 167 s each on 16 vCPUs (AMD EPYC).", "optB88-vdW single point on a slab, with a search for lower electronic states, 2 runs (90 to 92 atoms): 44 to 63 s each on 16 vCPUs (AMD EPYC).", "RPBE single point on a slab, with a search for lower electronic states, 2 runs (90 to 92 atoms): 29 to 56 s each on 16 vCPUs (AMD EPYC).", "rev-vdW-DF2 force constants of an adsorbate by finite differences in the DFT code (92 atoms): 209 s on 16 vCPUs (AMD EPYC)."]}